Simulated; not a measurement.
{"formula": "Cd(BH4)2", "space_group": "P4_2nm", "property": "refractive index and optical absorption", "method": {"name": "r²SCAN by independent particles, moved to HSE06's gap, without excitons, local fields, phonons or spin–orbit coupling", "program": "dft", "known_error": "In our tests on 54 crystals with direct gaps over 1.2 eV, it missed the refractive index measured below the gap by 3% on average, while Abbe numbers were about a quarter too high, and absorption near the edge was often only half the measured."}, "notes": ["The remaining notes are on the crystal's structure and ground state.", "The gap in r²SCAN is typically 20 to 30% too narrow, by our tests."], "values": {"refractive_index_at_long_wavelengths": 1.7, "electronic_permittivity": 2.9, "refractive_index_at_589_nm": 1.73, "refractive_index_at_589_nm_by_polarisation": {"across c": 1.74, "along c": 1.72}, "birefringence_at_long_wavelengths": 0.016, "birefringence_at_589_nm": 0.018, "abbe_number": 35, "onset_of_direct_absorption_at_1_per_μm_eV": 5.19, "onset_above_band_gap_eV": 0.03, "onset_of_direct_absorption_at_10_per_μm_eV": 5.62, "direct_absorption_at_589_nm_per_μm": 0, "efficiency_of_an_ideal_solar_cell_0.5_μm_thick_by_direct_absorption_percent": 0.0}, "structure": {"cell": {"a": 6.014, "c": 5.771}, "sites": [["Cd", "2a", 0, 0, 0], ["B", "4c", 0.2291, 0.2291, 0.2683], ["H", "4c", 0.2042, 0.2042, 0.4733], ["H", "4c", 0.3669, 0.3669, 0.2016], ["H", "8d", 0.054, 0.3017, 0.1892]], "relaxed_in": "r²SCAN", "starting_structure": "a calculated one from the Materials Project"}, "ground_state": {"method": "r²SCAN", "program": "dft", "energy_above_hull_meV_per_atom": 34, "magnetic_order": "none"}, "notes_on_the_results": {"notes": ["Every transition is moved up by 0.86 eV, which makes the least direct gap 5.16 eV, as in HSE06. That is also its band gap.", "The transition across r²SCAN's least direct gap, at Γ, is allowed: its Kane energy 2|p|²/m is 3.91 eV, as a mean over polarisations (5.9 across c and 0.00 along c). That is summed over the 2 transitions within about 0.03 eV of the lowest. Another strong transition lies only 0.11 eV higher, and isn't counted.", "Some polarisation reaches 1 per μm at 5.18 eV, and at 5.29 eV all of them do, a spread of 0.11 eV. By axis, it is first reached at 5.18 eV across c and 5.29 eV along c.", "Up to 12 eV, the mean ε₂, smoothed, has peaks of 2.4 at 6.3 eV, 4.2 at 9.0 eV and 4.5 at 10.0 eV.", "The onsets share the error of HSE06's gap. In our tests on crystals other than halides to which it gave 4 to 6 eV, HSE06 missed 14 measured band gaps by 0.4 eV on average, nearly always too narrow, and 28 edges of absorption by as much, either way."]}, "run_times": {"this_property": ["HSE06 single point with band energies (22 atoms, 36 k-points, bands at 4 k-points): 13 s on 16 vCPUs (AMD EPYC).", "r²SCAN single point with independent-particle optics, 2 runs (22 atoms, 5×5×5 k-mesh): 11 s (1 k-point for the optics, 34 empty bands) and 1.8 min (53 empty bands) on 4 vCPUs (AMD EPYC).", "Together these used 11 vCPU-minutes."]}}